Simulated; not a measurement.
{"formula": "Pb5Zr4TiO15", "space_group": "Cm", "property": "Bader charges", "method": {"name": "r²SCAN, with Bader's analysis of the density", "program": "our DFT code", "known_error": "In our tests on over 100 crystals, our DFT code's and VASP's mean charges of an element differed by 0.01 e in the median, and by about 0.3 e at most, in perchlorates, where our DFT code's match a calculation with all the electrons."}, "notes": ["Sites are numbered by element in the order of the structure's list, and are given only where an element's atoms differ by 0.05 e or more.", "A Bader charge is not an oxidation state: in a salt it's usually smaller, and in an alloy it also counts how the atoms share the space.", "Our own script averages the atoms' charges, and gives any maximum of the density on a bond between two like atoms of a non-metal or metalloid to those atoms.", "The values leave out spin–orbit coupling.", "The remaining notes are on the crystal's structure and ground state.", "In a wide-gap oxide of Ti, V, Nb, Ta, Mo or W, the gap in r²SCAN is typically 0 to 15% below the measured edge of absorption, by our tests.", "With spin–orbit coupling a gap in r²SCAN is usually too narrow, so it needn't be nearer the real one than the gap without."], "structure": {"cell": {"a": 5.959, "b": 5.865, "c": 20.567, "beta": 90.74}, "sites": [["Pb", "2a", 0, 0, 0], ["Pb", "2a", 0.0004, 0, 0.204], ["Pb", "2a", -0.0019, 0, 0.7963], ["Pb", "2a", -0.0017, 0, 0.408], ["Pb", "2a", 0.9945, 0, 0.5936], ["Zr", "2a", 0.4425, 0, 0.704], ["Zr", "2a", 0.4457, 0, 0.315], ["Zr", "2a", 0.4443, 0, 0.9077], ["Zr", "2a", 0.4455, 0, 0.1115], ["Ti", "2a", 0.468, 0, 0.5099], ["O", "2a", 0.3956, 0, 0.6049], ["O", "2a", 0.4003, 0, 0.0126], ["O", "2a", 0.4, 0, 0.421], ["O", "2a", 0.3993, 0, 0.8088], ["O", "2a", 0.402, 0, 0.2165], ["O", "4b", 0.1554, 0.2525, 0.5147], ["O", "4b", 0.1613, 0.2368, 0.7122], ["O", "4b", 0.1637, 0.2364, 0.1196], ["O", "4b", 0.1655, 0.2375, 0.3231], ["O", "4b", 0.1624, 0.2363, 0.9157]], "relaxed_in": "r²SCAN", "starting_structure": "a calculated one from the Materials Project"}, "values": {"mean_charges_e": {"Pb": 1.38, "Zr": 2.66, "Ti": 2.29, "O": -1.32}, "charges_of_unlike_sites_e": {"O1": -1.31, "O2": -1.34, "O3": -1.28, "O4": -1.34, "O5": -1.34, "O6": -1.24, "O7": -1.34, "O8": -1.34, "O9": -1.34, "O10": -1.34}, "mean_basin_volumes_Å3": {"Pb": 21.4, "Zr": 10.1, "Ti": 7.3, "O": 13.7}}, "ground_state": {"method": "r²SCAN", "program": "our DFT code", "energy_above_hull_meV_per_atom": 34, "magnetic_order": "none"}, "run_times": {"this_property": ["Our DFT code, r²SCAN single point with Bader charges (25 atoms, 128 k-points): 22 s on 16 vCPUs (AMD EPYC)."]}}